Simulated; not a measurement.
{"formula": "TiNiRhSn", "space_group": "F-43m", "property": "Bader charges", "method": {"name": "r²SCAN, with Bader's analysis of the density", "program": "our DFT code", "known_error": "In our tests on over 100 crystals, our DFT code's and VASP's mean charges of an element differed by 0.01 e in the median, and by about 0.3 e at most, in perchlorates, where our DFT code's match a calculation with all the electrons."}, "notes": ["A Bader charge is not an oxidation state: in a salt it's usually smaller, and in an alloy it also counts how the atoms share the space.", "Our own script averages the atoms' charges, and gives any maximum of the density on a bond between two like atoms of a non-metal or metalloid to those atoms.", "Electrons between the atoms, as in an electride, count as an atom's unless the density has a maximum there.", "The values leave out spin–orbit coupling."], "structure": {"cell": {"a": 6.205}, "sites": [["Ti", "4a", 0, 0, 0], ["Ni", "4c", 0.25, 0.25, 0.25], ["Rh", "4d", 0.75, 0.75, 0.75], ["Sn", "4b", 0.5, 0.5, 0.5]], "relaxed_in": "r²SCAN", "starting_structure": "a calculated one from the Open Quantum Materials Database"}, "values": {"mean_charges_e": {"Ti": 1.45, "Ni": -0.47, "Rh": -1.21, "Sn": 0.23}, "mean_basin_volumes_Å3": {"Ti": 9.9, "Ni": 13.8, "Rh": 18.9, "Sn": 17.1}}, "ground_state": {"method": "r²SCAN", "program": "our DFT code", "energy_above_hull_meV_per_atom": 88, "magnetic_order": "none"}, "run_times": {"this_property": ["Our DFT code, r²SCAN single point with Bader charges (4 atoms, 15×15×15 k-mesh): 17 s on 4 vCPUs (AMD EPYC)."]}}